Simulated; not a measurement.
{"material": "amorphous Al₈₀Li₂₀ oxide", "nominal_atomic_percent": {"Al": 34.78, "Li": 8.7, "O": 56.52}, "how_its_cells_were_made": "The learned potential PET-MAD-S 1.6 cooled 6 melts of about 100 atoms (starting temperature 3500 to 3800 K) at 95 to 100 K/ps, with its pressure corrected to DFT's, to 45% of their starting temperature, and then to 300 K in a few ps. VASP, in r²SCAN+rVV10 without spin, then relaxed each glass's atoms and volume at 0 K. Springs kept the hot anions from pairing. So fast a quench leaves more disorder than a real glass has, and the composition may really crystallise or unmix.", "cell": "Number 5 of 6. One cell's values scatter about the glass's.", "atoms_in_the_cell": {"Al": 35, "Li": 9, "O": 57}, "structure": {"method": "A learned potential's quench, last relaxed in r²SCAN+rVV10 by our DFT code.", "cubic_cell_side_angstrom": 10.26, "positions_angstrom": {"Al": [[1.37, 3.2, 7.73], [8.06, 4.39, 3.26], [3.29, 6.05, 4.21], [0.19, 4.93, 2.64], [9.81, 9.31, 2.18], [7.59, 6.97, 8.67], [9.83, 0.49, 10.25], [1.98, 8.69, 6.85], [6.39, 6.1, 5.84], [7.45, 5.31, 0.88], [4.96, 0.59, 7.01], [0.47, 0.87, 5.58], [4.38, 6.94, 0.69], [4.07, 3.81, 9.45], [9.07, 4.34, 5.86], [2.54, 0.15, 9.24], [6.83, 8.46, 1.16], [1.44, 3.01, 0.47], [2.33, 0.78, 1.62], [5.6, 6.65, 3.12], [8.74, 7.02, 3.41], [10.13, 1.83, 2.97], [6.61, 3.42, 7.61], [4.02, 3.9, 6.32], [4.65, 9.91, 1.84], [5.0, 8.12, 7.97], [1.86, 8.0, 2.5], [0.17, 8.09, 9.12], [1.98, 5.95, 0.09], [9.14, 1.65, 7.55], [1.64, 3.78, 4.97], [9.33, 7.29, 6.36], [3.98, 1.48, 4.41], [8.4, 9.94, 4.73], [6.65, 2.15, 4.91]], "Li": [[1.76, 5.93, 6.94], [9.77, 4.99, 9.28], [7.36, 1.05, 2.07], [5.27, 10.09, 9.64], [0.92, 8.39, 4.66], [4.07, 8.57, 5.09], [7.65, 9.62, 8.56], [5.27, 3.75, 2.58], [2.89, 4.3, 2.1]], "O": [[1.76, 4.84, 3.57], [5.7, 4.52, 6.45], [7.19, 0.72, 4.07], [1.48, 9.16, 8.51], [6.08, 1.97, 6.65], [5.02, 6.81, 4.84], [0.81, 7.41, 6.34], [8.98, 0.52, 6.19], [9.52, 5.36, 4.26], [6.92, 4.01, 1.93], [0.65, 1.7, 7.23], [5.22, 2.68, 4.07], [8.63, 8.17, 5.0], [1.28, 1.09, 10.15], [4.95, 8.22, 2.28], [4.26, 5.49, 2.77], [7.14, 6.08, 3.9], [1.62, 9.86, 5.65], [1.41, 9.65, 2.17], [7.36, 8.24, 9.82], [8.26, 5.85, 6.44], [7.96, 5.48, 9.49], [3.69, 5.49, 10.01], [9.97, 8.99, 0.29], [3.21, 2.98, 0.46], [4.65, 8.06, 9.67], [0.61, 4.27, 6.44], [4.52, 0.18, 5.39], [0.53, 2.37, 4.61], [8.85, 5.79, 1.96], [8.39, 3.26, 7.32], [9.88, 0.12, 3.86], [3.58, 8.08, 6.96], [0.16, 7.66, 2.92], [5.9, 9.65, 7.83], [6.2, 10.17, 1.13], [3.68, 0.74, 2.84], [9.29, 0.82, 1.62], [2.63, 7.65, 3.99], [8.1, 8.5, 2.44], [3.11, 3.7, 7.88], [1.4, 2.2, 2.1], [8.73, 0.86, 9.0], [1.2, 4.76, 1.13], [9.46, 3.42, 2.58], [7.85, 3.46, 4.79], [3.65, 0.83, 8.15], [0.84, 6.47, 9.17], [3.02, 2.66, 5.4], [5.71, 3.49, 9.07], [6.2, 6.57, 1.27], [2.99, 5.15, 5.68], [9.03, 7.89, 8.0], [6.27, 6.99, 7.44], [3.48, 10.2, 0.5], [0.64, 3.52, 9.25], [2.59, 7.23, 1.14]]}}, "density": {"method": "The volume that VASP's r²SCAN+rVV10 gave after the learned potential's quench.", "known_error": "It was 4% from the measured density (root mean square) in 45 oxide glasses and dense films.", "g_per_cm3": 2.95}, "thermal_conductivity": {"method": "Calculated by the harmonic theory of Allen and Feldman, in r²SCAN+rVV10 without spin, by our plane-wave PAW DFT code. That relaxed the cell's atoms again at its volume, to 0.003 eV/Å, and found its force constants by perturbation theory, at 500 eV and Γ. They were interpolated to 4×4×4 wavevectors, with the long-ranged forces of the Born charges. A mode's diffusivity sums its couplings to the others by the heat flux, and we gave that sum's delta function a Gaussian's standard deviation of 1.5 meV, which is four spacings of the lower half of the modes. The modes have Bose–Einstein statistics, and the structure is frozen at every temperature. Anharmonicity, the long free paths of sound waves, any electrons' heat and a film's interfaces are left out.", "known_error": "It usually reads low, and it failed its check on films. For about 55 bulk oxide glasses at room temperature, it gave a median 0.8 of the measured value, and 0.65 to 1.1 for eight in ten. About a quarter of those were measured as diffusivities, which we multiplied by our own heat capacities. For 19 oxide and nitride films the median was 0.8 too, but that range was 0.5 to 1.6, and it predicted the changes between one laboratory's films no better than assuming none. In–Zn and In–Ga–Zn oxides read 0.45 to 0.75, and no oxide of Hf or Zr could be checked. Other temperatures are nearly unchecked, and the cold values can be much lower still, as Si₃N₄'s was at 100 K.", "at_300_k_w_per_m_k": 1.44, "along_x_y_and_z_at_300_k_w_per_m_k": [1.48, 1.36, 1.47], "by_temperature_w_per_m_k": {"100 K": 0.536, "150 K": 0.861, "200 K": 1.11, "250 K": 1.3, "300 K": 1.44, "400 K": 1.62, "500 K": 1.72, "600 K": 1.78}}, "dielectric_response": {"method": "Perturbation theory in r²SCAN+rVV10 by our DFT code, on a shifted 2×2×2 mesh, with the ions' part from the harmonic modes at Γ. One soft mode can dominate that part in a cell.", "known_error": "These weren't themselves checked against measurements. In 356 oxide cells both constants were a median 2% above those of a method in VASP, whose static constant erred by about 25% against measured oxides. That one was 1.6 to 1.8 times too high for five of nine films with much La or Zr, and only 0.4 to 0.6 of the four highest measured constants, those of Nb₂O₅, SrTa₂O₆, LaLuO₃ and a bismuth borate.", "electronic_dielectric_constant": 2.74, "static_dielectric_constant": 8.99, "mean_born_charges_e": {"Al": 2.69, "Li": 1.05, "O": -1.82}}, "run_times": ["r²SCAN+rVV10 relaxation, perturbation theory with a field and Allen–Feldman sums in our DFT code (101 atoms): 403 s on 16 vCPUs (AMD EPYC)."]}